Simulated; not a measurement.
{"formula": "Ni6Zn2Al", "space_group": "P-62m", "property": "Bader charges", "method": {"name": "r²SCAN, with Bader's analysis of the density", "program": "our DFT code", "known_error": "In our tests on over 100 crystals, our DFT code's and VASP's mean charges of an element differed by 0.01 e in the median, and by about 0.3 e at most, in perchlorates, where our DFT code's match a calculation with all the electrons."}, "notes": ["Sites are numbered by element in the order of the structure's list, and are given only where an element's atoms differ by 0.05 e or more.", "A Bader charge is not an oxidation state: in a salt it's usually smaller, and in an alloy it also counts how the atoms share the space.", "Our own script averages the atoms' charges, and gives any maximum of the density on a bond between two like atoms of a non-metal or metalloid to those atoms.", "Electrons between the atoms, as in an electride, count as an atom's unless the density has a maximum there."], "structure": {"cell": {"a": 6.807, "c": 2.527}, "sites": [["Ni", "3f", 0.2993, 0, 0], ["Ni", "3g", 0.6393, 0, 0.5], ["Zn", "2c", "1/3", "2/3", 0], ["Al", "1b", 0, 0, 0.5]], "relaxed_in": "r²SCAN", "starting_structure": "a calculated one from the Alexandria database"}, "values": {"mean_charges_e": {"Ni": -0.4, "Zn": 0.22, "Al": 1.95}, "charges_of_unlike_sites_e": {"Ni1": -0.57, "Ni2": -0.23}, "mean_basin_volumes_Å3": {"Ni": 12.4, "Zn": 11.0, "Al": 5.1}}, "ground_state": {"method": "r²SCAN", "program": "our DFT code", "energy_above_hull_meV_per_atom": 119, "magnetic_order": "none"}, "run_times": {"this_property": ["Our DFT code, r²SCAN single point with Bader charges (9 atoms, 1,216 k-points): 74 s on 4 vCPUs (Intel Xeon)."]}}